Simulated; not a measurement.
{"fragment": "SiCl3CH3", "formula": "SiCH3Cl3", "face": "ZrSi₂(021)", "about": "Part of a network of reactions for the thermal atomic layer deposition of ZrSi2 on itself. The slab was cut from the crystal at rev-vdW-DF2's lattice (a = 3.698, b = 14.789, c = 3.674 Å), and is 8.9 Å thick, with its lowest 56% of atoms held and Si outermost. In rev-vdW-DF2 it had the lowest surface energy, by only 2.8%, of 36 endings of 9 low-index faces that aren't polar, each in its smallest cell, at chemical potentials midway between those of the film's equilibria with its two neighbouring solids. In rev-vdW-DF2's tests of this slab with Cl, CO and an adatom, a finer k-mesh than the energies' moved an energy of adsorption by up to 0.02 eV (1.3%), a wider cell (where the site was the same) by 0.03 eV (2.3%), and more held layers by 0.10 eV (7.1%), where the percentages are of those energies' mean size. By rev-vdW-DF2's static energies this ending would take up more Si even at the film's Si-poor limit, so a lone fragment here binds to a face that would probably be partly covered.", "method": "Plane-wave PAW DFT. rev-vdW-DF2 made the structures and vibrations, from starts that learned potentials proposed, and r²SCAN+rVV10, optB88-vdW and RPBE are single points on those structures. optB88-vdW is close kin to rev-vdW-DF2, so their agreement shows little, and RPBE has no dispersion, so it binds large fragments too weakly. A star marks what is adsorbed. Each fragment is alone in its cell on a clean face, where a film that grows is crowded and rough. Energies are electronic, with no zero-point energy unless they say so. The slab is Zr18Si36, with its lowest 30 atoms held, in a cell of 0.92 nm² by 27.5 Å, with a dipole correction. Its k-mesh is 2×2 shifted for structures and 3×3 for energies, which are extrapolated from a Gaussian smearing of 0.2 eV. Each energy had a search for lower electronic states. rev-vdW-DF2's also tested for a magnet, and the other methods have spin only where it found one. Free molecules and solids were relaxed in rev-vdW-DF2 too, in cells and meshes of their own, and each method has one cutoff for them and the slab. Atoms count as bonded within 1.22 times the sum of their covalent radii plus 0.1 Å, and hollows of different stacking aren't told apart. Wavenumbers are with the slab held still, so by the reduced mass the stretch of a bond to one of its atoms is too low, by up to about half where that atom is much the lighter.", "search": "The learned potential PET-MAD relaxed 112 starts, which were made by bringing the free molecule down onto the face, so a form that lies behind a barrier isn't among them. It then tried 96 changes to the lowest. Another learned potential relaxed 144 more starts. DFT relaxed 5 of the proposed structures.", "known_errors": ["Against 9 binding energies of H, O and small molecules on Ru, Rh and Ir, derived from measurements, the mean absolute error was 0.33 eV (29% of the mean size) in rev-vdW-DF2, 0.49 (43%) in r²SCAN+rVV10, 0.33 (29%) in optB88-vdW and 0.29 (25%) in RPBE. In rev-vdW-DF2, all of them were too strong. RPBE's error is mostly that of NH₃ and two alkanes, which it binds too weakly or not at all. In rev-vdW-DF2, 7 differences between them of over 0.2 eV (0.61 on average) were 25% off, and 100% had the right sign. So rev-vdW-DF2 missed our pass mark (0.2 eV and 25%, with differences under 50% off and 85% right in sign). Trends between faces are barely tested. No measured case had a halogen, a precursor or a large ligand, or was on Mo or a compound.", "A random 75 early fragments were searched again, about three times as hard and from another seed. In rev-vdW-DF2 that found a state over 0.1 eV lower (3% of a mean formation energy) in 6 of them, by at most 0.8 eV. The larger ones among them had had about 50 to 65 starts on PET-MAD, where later ones have 112."], "adsorption_energy_eV": {"reaction": "SiCl3CH3(g) → SiCl3CH3*", "rev-vdW-DF2": -0.4, "r²SCAN+rVV10": -0.42, "optB88-vdW": -0.51, "RPBE": 0.2, "range": "0.71 eV, 186% of their mean size (0.11 eV without RPBE)", "signs": "differ, but only by RPBE's"}, "formation_energy_eV": {"reaction": "CH4(g) + SiH4(g) + 3 HCl(g) → SiCl3CH3* + 4 H2(g)", "rev-vdW-DF2": -2.78, "r²SCAN+rVV10": -2.91, "optB88-vdW": -2.97, "RPBE": -1.76, "range": "1.21 eV, 46% of their mean size (0.19 eV without RPBE)", "signs": "agree"}, "desorption": {"about": "Whole, by detailed balance with an ideal gas, assuming that every collision sticks with no barrier, on 15 sites a nm². It may react sooner. The adsorbate's atoms vibrate harmonically on a rigid slab, with imaginary modes and those under 50 cm⁻¹ raised to that, which understates the entropy of what is loosely bound.", "°C": [200, 300, 400], "rev-vdW-DF2_zero_point_change_on_adsorbing_eV": 0.01, "free_energy_of_adsorption_at_10_Pa_eV": {"rev-vdW-DF2": [0.8, 1.04, 1.27], "r²SCAN+rVV10": [0.79, 1.03, 1.26], "optB88-vdW": [0.69, 0.93, 1.16]}, "log10_rate_constant_per_s": {"rev-vdW-DF2": [12.4, 12.9, 13.3], "r²SCAN+rVV10": [12.2, 12.8, 13.2], "optB88-vdW": [11.2, 11.9, 12.4], "range": [1.2, 1.0, 0.9]}, "unbound_at_this_structure_or_too_weakly_bound_for_a_rate_in": ["RPBE"]}, "in_rev-vdW-DF2": {"bonded": "no bond to the slab", "bonds_to_the_slab_Å": "none, and the nearest contact is 3.10 Å", "own_bonds_Å": {"C1–H2": 1.1, "C1–H3": 1.1, "C1–H4": 1.1, "C1–Si5": 1.85, "Si5–Cl6": 2.06, "Si5–Cl7": 2.05, "Si5–Cl8": 2.06}, "bader_charge_e": -0.06, "bader_charges_e": {"C1": -0.76, "H2": 0.04, "H3": 0.04, "H4": 0.04, "Si5": 2.82, "Cl6": -0.76, "Cl7": -0.74, "Cl8": -0.76}, "work_function_eV": {"clean": 4.95, "with_it": 4.84}, "largest_move_of_a_slab_atom_Å": 0.02, "wavenumbers_cm-1": "5 14 16 29 39 43 147 151 160 205 208 217 419 530 552 736 792 797 1241 1391 1394 2939 3020 3039", "poses_and_their_eV_above_it_on_the_structures_mesh": [["no bond to the slab", 0.0], ["no bond to the slab", 0.02]], "structure_Å": "C1 0.00 0.00 3.50; H2 -0.22 0.15 2.43; H3 -0.85 -0.51 3.97; H4 0.15 0.98 3.97; Si5 1.52 -1.03 3.67; Cl6 3.14 -0.10 2.78; Cl7 2.00 -1.34 5.64; Cl8 1.28 -2.87 2.78"}, "run_times": ["a search for a fragment's poses with the learned potential PET-MAD (62 atoms): 676 s on 16 vCPUs (Intel Xeon).", "relaxations with a learned potential, and not DFT (62 atoms): 17 s on one shared H100.", "rev-vdW-DF2 relaxation of a slab, 6 runs (54 to 62 atoms): 18 to 223 s each on 16 vCPUs (AMD EPYC, Intel Xeon).", "rev-vdW-DF2 single point on a slab, with a search for lower electronic states, 3 runs (54 to 62 atoms): 10 to 330 s each on 16 vCPUs (AMD EPYC, Intel Xeon).", "r²SCAN+rVV10 single point on a slab, with a search for lower electronic states, 2 runs (54 to 62 atoms): 52 to 227 s each on 16 vCPUs (AMD EPYC, Intel Xeon).", "optB88-vdW single point on a slab, with a search for lower electronic states, 2 runs (54 to 62 atoms): 35 to 75 s each on 16 vCPUs (AMD EPYC, Intel Xeon).", "RPBE single point on a slab, with a search for lower electronic states, 2 runs (54 to 62 atoms): 25 to 42 s each on 16 vCPUs (AMD EPYC, Intel Xeon).", "rev-vdW-DF2 force constants of an adsorbate by finite differences in the DFT code, 2 runs (62 atoms): 263 to 282 s each on 16 vCPUs (AMD EPYC, Intel Xeon)."]}